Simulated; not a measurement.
{"material": "Zr₅Si₃ on In₂AsP(001)", "family": "semiconductors under one contact", "design": {"semiconductor": "In2AsP", "face": "(001)", "contact": "Zr5Si3"}, "name": "Zr₅Si₃ on In₂AsP(001)", "semiconductor": "In2AsP", "semiconductor_face": "(001)", "contact": "Zr5Si3", "contact_structure": "Mn₅Si₃ type", "contact_space_group": "P6_3/mcm", "spin": "none, so any magnetic order is left out", "terminating_element": null, "segregated_element": null, "method": "Periodic cells of alternating semiconductor and contact, each with two interfaces and its own orientation of the contact, which takes the strain. The learned potential PET-MAD chose each cell's endings and arrangement. Our DFT code then relaxed all but the semiconductor's middle in r²SCAN (PAW, 480 eV). A barrier joins r²SCAN's Fermi level to the bulk's HSE06 band edges through the electrostatic potential in that middle, with spin–orbit coupling in the valence edge. It and the interface energy are means of the cell's two interfaces. The interface energy is against the bulk semiconductor and the strained contact, whose strain energy is the learned potential's, at the chemical potentials given, which are in the middle of any range that is left free, and against the pure element for any added atoms. That with no reservoir has each cell at the potentials that favour it least, of those that the two crystals allow with the difference between the two mixed elements held as given. A relaxation has settled once its forces are under 0.12 eV/Å and the next step promises under 0.03 eV, or once they are under 0.35 eV/Å and two steps have gained under 0.03 eV.", "check_against_measurements": {"summary": "The calculated electron barriers were compared with 84 published values, for cleanly laid metals and a few silicides on 16 semiconductors, and their difference between two semiconductors under one contact was 0.42 eV off (root mean square), or 0.38 eV without two partly finished cases. Diamond, SiC, GaN and ZnO were then set aside, as their barriers had been 0.6 to 1.2 eV off in separate checks of changing the contact, and on the other eleven it was 0.30 eV off, against 0.58 eV for predicting none, with barriers that were 0.16 eV too low on average, and nearly 0.4 eV on ZnS, ZnTe and CdTe. The difference between two contacts on one III–V crystal was worse than predicting none, and so was that between two nitrides or other such compounds on Si or Ge. On Ge, counting a later comparison, six of the seven contacts that were calculated under 0.35 eV measure 0.49 to 0.60. The ordered alloys, InAs, GaSb, AlSb, AlP, BP, BAs, BeTe, CdSe, the polar faces of CdS, compound contacts on any of these but Si and Ge, hole barriers, interface energies and the effect of changing the face are unchecked.", "properties": {"electron barrier": {"bar": "missed, with an error in a change of 0.42 eV, against a bar of 0.40 and 1.50 for predicting no change, once two partly finished cases are counted", "least_change_taken_as_resolved": "0.45 eV"}}, "failed": {"a barrier's change between two contacts on one III–V crystal": "an error in a change of 0.22 eV, against a bar of 0.40 and 0.17 for predicting no change", "a barrier's change between two nitrides or other such compounds on Si or Ge": "an error in a change of 0.36 eV, against a bar of 0.40 and 0.26 for predicting no change"}}, "notes": ["arsenic's chemical potential is against its layers as r²SCAN relaxed them, which lie much further apart than in grey arsenic", "every interface is clean and at 0 K; the search lets the outer 3 to 4 Å of each crystal mix, which for a reactive metal can take up most or all of the contact, as that may be only 11 Å thick", "the search is short and can miss the lowest arrangement, and the barriers have no image lowering or band bending", "the k-mesh is shifted to leave out the zone's centre, so states at a band's very edge aren't sampled; a negative barrier means that the Fermi level lies in the band, and its size is rough", "VASP supplied the band edges' small steps from the k-mesh to the true extrema, and the spin–orbit shift", "the two mixed elements' chemical potentials differ as the energies of formation of InAs and InP do, or as nearly as the contact allows", "In₂AsP is an ordered crystal, which stands for the alloy with equal parts"], "caution": "Some of these results are doubtful; see the notes after them.", "electron_barrier_eV": -0.02, "hole_barrier_eV": 0.77, "hse06_band_gap_eV": 0.75, "interface_energy_J_per_m2": -0.2, "interface_energy_with_no_reservoir_J_per_m2": 0.53, "values_are": "means over the cells", "cells_without_a_result": 0, "barrier_standard_error_eV": 0.12, "barrier_standard_error_is": "from the difference between a cell's two interfaces", "chemical_potentials_against_the_elements_eV": {"In": -0.37, "As": -0.39, "P": -0.37, "Zr": -0.7, "Si": -1.17}, "cells": [{"contact_face": "(11-21)", "contact_strains_percent": [-2.1, -3.0], "area_angstrom2": 90.2, "formula": "As27In45P25Si18Zr39", "electron_barrier_eV": 0.06, "hole_barrier_eV": 0.69, "interface_energy_J_per_m2": -0.2, "rough_electron_barriers_at_the_semiconductors_upper_and_lower_faces_from_the_field_in_its_middle_eV": [0.3, -0.18], "k_mesh": [4, 4, 1], "largest_force_eV_per_angstrom": 0.089, "relaxation_settled": true, "thickest_mixed_layer_angstrom": 2.3, "contact_atoms": 57, "contact_atoms_over_3.6_angstrom_from_the_semiconductors": 28, "structure_from_the_learned_potential": {"lattice_angstrom": [[-8.495, 4.248, 0.0], [-4.247, -8.496, 0.0], [-0.15, 3.071, 40.242]], "species": ["Si", "Si", "Si", "Zr", "Zr", "Si", "Si", "Si", "Zr", "Zr", "Zr", "Zr", "Zr", "Zr", "P", "Zr", "Zr", "P", "P", "P", "As", "P", "Zr", "In", "In", "In", "In", "In", "As", "As", "As", "As", "As", "In", "In", "In", "In", "In", "P", "P", "P", "P", "P", "In", "In", "In", "In", "In", "As", "As", "As", "As", "As", "In", "In", "In", "In", "In", "P", "P", "P", "P", "P", "In", "In", "In", "In", "In", "As", "As", "As", "As", "As", "In", "In", "In", "In", "In", "P", "P", "P", "P", "P", "In", "In", "In", "In", "In", "As", "As", "As", "As", "As", "In", "In", "In", "In", "In", "P", "P", "P", "P", "P", "In", "In", "In", "In", "In", "As", "As", "As", "As", "As", "Zr", "As", "Zr", "Zr", "Zr", "Zr", "Zr", "Zr", "Zr", "Si", "Si", "Si", "Zr", "Zr", "Si", "Si", "Si", "Zr", "Zr", "Zr", "Zr", "Zr", "Zr", "Zr", "Zr", "Si", "Si", "Si", "Zr", "Zr", "Si", "Si", "Si", "Zr", "Zr", "Zr", "Zr", "Zr", "Zr", "Zr", "Zr"], "cartesian_positions_angstrom": [[-3.322, 1.119, -17.242], [-10.102, 0.251, -17.174], [-8.06, 3.752, -16.896], [-5.793, 2.226, -16.886], [-11.45, -2.119, -16.852], [-9.161, -3.638, -16.666], [-5.6, -5.335, -16.611], [-7.27, -0.187, -16.522], [-6.476, -2.768, -16.342], [-5.446, -7.713, -15.179], [-3.551, -3.743, -15.17], [-8.577, 1.766, -15.056], [-4.599, -0.156, -15.08], [-7.861, -5.382, -14.983], [-2.431, -1.499, -14.861], [-9.174, -1.494, -14.919], [-10.813, -4.224, -14.42], [-5.966, 1.839, -14.246], [-3.3, -6.111, -14.146], [-5.962, -3.794, -14.041], [-6.674, -1.587, -13.778], [-3.056, 1.226, -13.34], [-5.427, -5.82, -12.565], [-8.601, 0.375, -12.296], [-8.762, 3.536, -12.312], [-8.573, -4.102, -12.245], [-4.065, -3.129, -11.858], [-4.286, -0.344, -11.639], [-10.766, -4.27, -10.71], [-6.424, -4.198, -10.565], [-10.581, -0.07, -10.54], [-6.568, 0.108, -10.506], [-1.987, -0.025, -10.372], [-6.379, 2.211, -8.974], [-10.637, -2.204, -9.003], [-6.364, -6.31, -8.911], [-6.387, -2.018, -8.946], [-2.094, -2.225, -8.901], [-8.495, -6.372, -7.501], [-8.495, -2.124, -7.501], [-4.247, -6.372, -7.501], [-4.247, -2.124, -7.501], [-8.495, 2.124, -7.501], [-8.495, -4.248, -6.048], [-8.495, 0.0, -6.048], [-4.247, -4.248, -6.048], [-4.247, 0.0, -6.048], [0.0, 0.0, -6.048], [-10.618, -4.248, -4.501], [-10.618, 0.0, -4.501], [-6.371, -4.248, -4.501], [-6.371, 0.0, -4.501], [-2.124, 0.0, -4.501], [-6.371, 2.124, -2.952], [-10.618, -2.124, -2.952], [-6.371, -6.372, -2.952], [-6.371, -2.124, -2.952], [-2.124, -2.124, -2.952], [-8.495, -6.372, -1.5], [-8.495, -2.124, -1.5], [-4.247, -6.372, -1.5], [-4.247, -2.124, -1.5], [-8.495, 2.124, -1.5], [-8.495, -4.248, -0.047], [-8.495, 0.0, -0.047], [-4.247, -4.248, -0.047], [-4.247, 0.0, -0.047], [0.0, 0.0, -0.047], [-10.618, -4.248, 1.5], [-10.618, 0.0, 1.5], [-6.371, -4.248, 1.5], [-6.371, 0.0, 1.5], [-2.124, 0.0, 1.5], [-6.371, 2.124, 3.048], [-10.618, -2.124, 3.048], [-6.371, -6.372, 3.048], [-6.371, -2.124, 3.048], [-2.124, -2.124, 3.048], [-8.495, -6.372, 4.501], [-8.495, -2.124, 4.501], [-4.247, -6.372, 4.501], [-4.247, -2.124, 4.501], [-8.495, 2.124, 4.501], [-8.495, -4.248, 5.954], [-8.495, 0.0, 5.954], [-4.247, -4.248, 5.954], [-4.247, 0.0, 5.954], [0.0, 0.0, 5.954], [-10.618, -4.248, 7.501], [-10.618, 0.0, 7.501], [-6.371, -4.248, 7.501], [-6.371, 0.0, 7.501], [-2.124, 0.0, 7.501], [-6.291, 2.119, 9.04], [-10.562, -2.122, 9.063], [-6.418, -6.384, 9.022], [-6.428, -2.107, 9.05], [-2.162, -2.126, 9.064], [-4.268, -6.332, 10.409], [-8.439, 2.034, 10.404], [-4.323, -2.056, 10.505], [-8.488, -2.159, 10.612], [-8.455, -6.325, 10.6], [-12.726, -4.245, 11.715], [-4.883, -4.205, 11.834], [-8.405, 0.018, 12.072], [-4.445, 0.041, 12.094], [-8.158, -4.267, 12.222], [-1.972, -0.98, 13.085], [-2.714, -4.452, 13.448], [-10.776, -2.532, 13.735], [-7.167, 2.749, 13.985], [-5.655, -2.068, 14.076], [-6.562, 0.297, 14.481], [-6.504, -6.654, 14.631], [-9.593, 1.459, 14.847], [-8.26, -2.483, 14.864], [-5.247, -4.421, 15.026], [-4.357, -8.017, 15.07], [-8.85, -5.66, 15.087], [-3.514, -0.472, 15.156], [-10.946, -1.16, 16.172], [-10.172, -3.731, 16.481], [-3.335, -2.864, 16.529], [-8.3, -0.285, 16.567], [-7.39, 2.356, 16.807], [-5.996, -1.822, 16.845], [-5.11, 0.817, 16.867], [-7.307, -4.2, 17.083], [-1.372, -0.802, 17.169], [-6.61, -6.79, 17.565], [-8.776, -2.21, 18.439], [-9.822, 0.968, 18.48], [-3.834, -1.066, 18.495], [-9.448, -5.439, 18.471], [-11.961, -3.301, 18.425], [-4.549, -4.297, 18.442], [-6.649, 0.284, 19.239], [-6.048, -2.285, 19.632], [-7.706, 2.697, 19.631], [-3.901, 1.205, 20.048], [-7.376, -4.652, 20.073], [-1.701, -0.454, 20.096], [-5.183, -6.318, 20.123], [-3.02, -2.836, 20.558], [-9.875, -3.551, 20.538], [-10.926, -1.143, 20.953], [-4.523, -0.832, 21.722], [-5.618, 2.456, 21.745], [-12.38, -3.906, 21.721], [-5.239, -4.066, 21.693], [-7.762, -1.839, 21.684], [-8.813, 1.35, 21.718], [-6.726, -6.821, 22.618]]}, "structure_relaxed_in_r2scan": {"lattice_angstrom": [[-8.495, 4.248, 0.0], [-4.247, -8.496, 0.0], [-0.177, 3.101, 40.233]], "species": ["Si", "Si", "Si", "Zr", "Zr", "Si", "Si", "Si", "Zr", "Zr", "Zr", "Zr", "Zr", "Zr", "P", "Zr", "Zr", "P", "P", "P", "As", "P", "Zr", "In", "In", "In", "In", "In", "As", "As", "As", "As", "As", "In", "In", "In", "In", "In", "P", "P", "P", "P", "P", "In", "In", "In", "In", "In", "As", "As", "As", "As", "As", "In", "In", "In", "In", "In", "P", "P", "P", "P", "P", "In", "In", "In", "In", "In", "As", "As", "As", "As", "As", "In", "In", "In", "In", "In", "P", "P", "P", "P", "P", "In", "In", "In", "In", "In", "As", "As", "As", "As", "As", "In", "In", "In", "In", "In", "P", "P", "P", "P", "P", "In", "In", "In", "In", "In", "As", "As", "As", "As", "As", "Zr", "As", "Zr", "Zr", "Zr", "Zr", "Zr", "Zr", "Zr", "Si", "Si", "Si", "Zr", "Zr", "Si", "Si", "Si", "Zr", "Zr", "Zr", "Zr", "Zr", "Zr", "Zr", "Zr", "Si", "Si", "Si", "Zr", "Zr", "Si", "Si", "Si", "Zr", "Zr", "Zr", "Zr", "Zr", "Zr", "Zr", "Zr"], "cartesian_positions_angstrom": [[-3.287, 1.093, -17.229], [-10.047, 0.231, -17.143], [-8.042, 3.73, -16.884], [-5.776, 2.167, -16.866], [-11.45, -2.137, -16.829], [-9.171, -3.687, -16.678], [-5.602, -5.361, -16.612], [-7.274, -0.202, -16.531], [-6.494, -2.805, -16.337], [-5.436, -7.715, -15.167], [-3.53, -3.783, -15.18], [-8.567, 1.749, -15.041], [-4.56, -0.183, -15.073], [-7.827, -5.372, -14.964], [-2.412, -1.535, -14.835], [-9.133, -1.543, -14.935], [-10.819, -4.244, -14.414], [-5.919, 1.826, -14.23], [-3.258, -6.126, -14.126], [-5.917, -3.808, -14.038], [-6.639, -1.63, -13.746], [-3.025, 1.245, -13.35], [-5.352, -5.88, -12.521], [-8.656, 0.398, -12.317], [-8.77, 3.486, -12.333], [-8.592, -3.988, -12.237], [-4.15, -3.101, -11.824], [-4.296, -0.319, -11.674], [-10.789, -4.262, -10.713], [-6.448, -4.201, -10.552], [-10.629, -0.063, -10.555], [-6.588, 0.104, -10.522], [-1.985, 0.008, -10.409], [-6.374, 2.204, -8.992], [-10.641, -2.204, -9.01], [-6.363, -6.311, -8.91], [-6.392, -2.008, -8.95], [-2.089, -2.202, -8.922], [-8.495, -6.372, -7.501], [-8.495, -2.124, -7.501], [-4.247, -6.372, -7.501], [-4.247, -2.124, -7.501], [-8.495, 2.124, -7.501], [-8.495, -4.248, -6.048], [-8.495, 0.0, -6.048], [-4.247, -4.248, -6.048], [-4.247, 0.0, -6.048], [0.0, 0.0, -6.048], [-10.618, -4.248, -4.501], [-10.618, 0.0, -4.501], [-6.371, -4.248, -4.501], [-6.371, 0.0, -4.501], [-2.124, 0.0, -4.501], [-6.371, 2.124, -2.952], [-10.618, -2.124, -2.952], [-6.371, -6.372, -2.952], [-6.371, -2.124, -2.952], [-2.124, -2.124, -2.952], [-8.495, -6.372, -1.5], [-8.495, -2.124, -1.5], [-4.247, -6.372, -1.5], [-4.247, -2.124, -1.5], [-8.495, 2.124, -1.5], [-8.495, -4.248, -0.047], [-8.495, 0.0, -0.047], [-4.247, -4.248, -0.047], [-4.247, 0.0, -0.047], [0.0, 0.0, -0.047], [-10.618, -4.248, 1.5], [-10.618, 0.0, 1.5], [-6.371, -4.248, 1.5], [-6.371, 0.0, 1.5], [-2.124, 0.0, 1.5], [-6.371, 2.124, 3.048], [-10.618, -2.124, 3.048], [-6.371, -6.372, 3.048], [-6.371, -2.124, 3.048], [-2.124, -2.124, 3.048], [-8.495, -6.372, 4.501], [-8.495, -2.124, 4.501], [-4.247, -6.372, 4.501], [-4.247, -2.124, 4.501], [-8.495, 2.124, 4.501], [-8.495, -4.248, 5.954], [-8.495, 0.0, 5.954], [-4.247, -4.248, 5.954], [-4.247, 0.0, 5.954], [0.0, 0.0, 5.954], [-10.618, -4.248, 7.501], [-10.618, 0.0, 7.501], [-6.371, -4.248, 7.501], [-6.371, 0.0, 7.501], [-2.124, 0.0, 7.501], [-6.27, 2.122, 9.047], [-10.541, -2.125, 9.068], [-6.397, -6.391, 9.033], [-6.399, -2.104, 9.068], [-2.157, -2.128, 9.072], [-4.237, -6.333, 10.412], [-8.426, 2.033, 10.4], [-4.289, -2.067, 10.53], [-8.469, -2.167, 10.623], [-8.433, -6.315, 10.604], [-12.68, -4.253, 11.7], [-4.952, -4.229, 11.821], [-8.433, -0.002, 12.072], [-4.415, 0.066, 12.1], [-8.062, -4.275, 12.24], [-1.916, -0.972, 13.1], [-2.787, -4.426, 13.494], [-10.798, -2.502, 13.732], [-7.177, 2.762, 14.005], [-5.701, -2.071, 14.071], [-6.576, 0.294, 14.48], [-6.539, -6.68, 14.628], [-9.584, 1.432, 14.84], [-8.314, -2.446, 14.874], [-5.333, -4.425, 15.018], [-4.35, -8.008, 15.075], [-8.854, -5.639, 15.089], [-3.535, -0.485, 15.127], [-10.935, -1.139, 16.174], [-10.177, -3.717, 16.51], [-3.35, -2.858, 16.508], [-8.294, -0.268, 16.585], [-7.401, 2.373, 16.81], [-6.001, -1.811, 16.843], [-5.113, 0.826, 16.861], [-7.337, -4.193, 17.083], [-1.403, -0.814, 17.163], [-6.6, -6.78, 17.533], [-8.785, -2.184, 18.454], [-9.838, 0.956, 18.464], [-3.84, -1.051, 18.474], [-9.45, -5.446, 18.462], [-11.984, -3.293, 18.425], [-4.576, -4.304, 18.414], [-6.657, 0.287, 19.224], [-6.048, -2.276, 19.637], [-7.705, 2.704, 19.657], [-3.908, 1.206, 20.07], [-7.395, -4.643, 20.08], [-1.716, -0.469, 20.089], [-5.208, -6.316, 20.104], [-3.048, -2.841, 20.545], [-9.909, -3.556, 20.524], [-10.942, -1.142, 20.973], [-4.516, -0.828, 21.739], [-5.619, 2.45, 21.766], [-12.41, -3.885, 21.733], [-5.255, -4.08, 21.705], [-7.777, -1.832, 21.686], [-8.833, 1.337, 21.725], [-6.754, -6.823, 22.65]]}}, {"contact_face": "(10-11)", "contact_strains_percent": [6.2, -4.4], "area_angstrom2": 72.2, "formula": "As21In36P20Si18Zr36", "electron_barrier_eV": -0.1, "hole_barrier_eV": 0.85, "interface_energy_J_per_m2": -0.2, "k_mesh": [4, 4, 1], "largest_force_eV_per_angstrom": 0.108, "relaxation_settled": true, "thickest_mixed_layer_angstrom": 0.9, "contact_atoms": 54, "contact_atoms_over_3.6_angstrom_from_the_semiconductors": 30, "structure_from_the_learned_potential": {"lattice_angstrom": [[-8.495, 0.0, 0.0], [-4.247, -8.496, 0.0], [-4.718, -3.586, 42.693]], "species": ["Zr", "Zr", "Si", "Zr", "Si", "Zr", "Si", "Zr", "Zr", "Zr", "P", "P", "Zr", "P", "Zr", "P", "As", "In", "In", "In", "In", "As", "As", "As", "As", "In", "In", "In", "In", "P", "P", "P", "P", "In", "In", "In", "In", "As", "As", "As", "As", "In", "In", "In", "In", "P", "P", "P", "P", "In", "In", "In", "In", "As", "As", "As", "As", "In", "In", "In", "In", "P", "P", "P", "P", "In", "In", "In", "In", "As", "As", "As", "As", "In", "In", "In", "In", "P", "P", "P", "P", "In", "In", "In", "In", "Zr", "Zr", "As", "As", "As", "As", "Zr", "Zr", "Zr", "Si", "Zr", "Si", "Zr", "Si", "Zr", "Zr", "Si", "Zr", "Zr", "Si", "Zr", "Si", "Zr", "Zr", "Si", "Zr", "Si", "Zr", "Zr", "Si", "Zr", "Zr", "Si", "Zr", "Zr", "Si", "Zr", "Si", "Zr", "Zr", "Si", "Zr", "Si", "Zr", "Zr", "Si"], "cartesian_positions_angstrom": [[-10.399, -4.481, -17.292], [-4.105, -0.143, -17.224], [-7.772, -3.696, -16.694], [-0.915, -1.491, -16.536], [-6.053, -7.283, -16.259], [-11.625, -7.495, -16.013], [-3.389, -2.524, -15.933], [-4.944, -4.892, -15.306], [-8.303, -6.08, -15.149], [-6.252, -1.968, -15.028], [-10.829, -5.404, -14.831], [-9.396, -8.26, -14.717], [-9.574, -3.265, -14.255], [-8.48, -0.802, -14.121], [-2.622, -0.438, -14.101], [-7.141, -4.164, -13.97], [-3.94, -2.719, -13.505], [-4.299, -7.682, -12.057], [-4.199, -4.847, -11.897], [-8.678, -7.656, -11.939], [-8.317, -4.902, -11.696], [-2.199, -0.033, -10.701], [-10.738, -8.449, -10.571], [-10.552, -4.223, -10.494], [-6.224, -4.25, -10.34], [-10.619, -6.37, -8.92], [-6.373, -6.454, -8.93], [-6.374, -2.053, -8.941], [-2.127, -2.08, -8.982], [-8.495, -6.372, -7.501], [-4.247, -6.372, -7.501], [-4.247, -2.124, -7.501], [-8.495, -2.124, -7.501], [-8.495, -4.248, -6.048], [-4.247, -4.248, -6.048], [-4.247, 0.0, -6.048], [0.0, 0.0, -6.048], [-10.618, -4.248, -4.501], [-6.371, -4.248, -4.501], [-6.371, 0.0, -4.501], [-2.124, 0.0, -4.501], [-10.618, -6.372, -2.952], [-6.371, -6.372, -2.952], [-6.371, -2.124, -2.952], [-2.124, -2.124, -2.952], [-8.495, -6.372, -1.5], [-4.247, -6.372, -1.5], [-4.247, -2.124, -1.5], [-8.495, -2.124, -1.5], [-8.495, -4.248, -0.047], [-4.247, -4.248, -0.047], [-4.247, 0.0, -0.047], [0.0, 0.0, -0.047], [-10.618, -4.248, 1.5], [-6.371, -4.248, 1.5], [-6.371, 0.0, 1.5], [-2.124, 0.0, 1.5], [-10.618, -6.372, 3.048], [-6.371, -6.372, 3.048], [-6.371, -2.124, 3.048], [-2.124, -2.124, 3.048], [-8.495, -6.372, 4.501], [-4.247, -6.372, 4.501], [-4.247, -2.124, 4.501], [-8.495, -2.124, 4.501], [-8.495, -4.248, 5.954], [-4.247, -4.248, 5.954], [-4.247, 0.0, 5.954], [0.0, 0.0, 5.954], [-10.618, -4.248, 7.501], [-6.371, -4.248, 7.501], [-6.371, 0.0, 7.501], [-2.124, 0.0, 7.501], [-10.776, -6.401, 9.0], [-6.288, -6.35, 8.988], [-6.427, -2.145, 9.099], [-1.965, -2.089, 9.085], [-8.514, -6.391, 10.164], [-4.192, -2.159, 10.408], [-8.402, -2.046, 10.783], [-4.366, -6.44, 10.744], [-9.101, -4.365, 11.599], [-3.464, -4.218, 11.695], [-4.21, 0.025, 11.643], [-10.927, -7.483, 12.687], [-5.278, -6.806, 13.393], [-8.252, -1.448, 13.501], [-7.723, -5.681, 13.456], [-2.304, -0.767, 13.565], [-5.679, -1.698, 14.243], [-4.086, -4.601, 14.303], [-8.653, -7.948, 14.727], [-6.644, -3.943, 15.047], [-9.962, -5.079, 14.957], [-11.581, -7.516, 15.39], [-3.331, -2.444, 15.642], [-8.959, -2.676, 15.908], [-5.578, -8.444, 16.065], [-7.247, -6.332, 16.49], [-6.673, -1.328, 16.873], [-4.54, -5.569, 16.874], [-3.905, -0.522, 17.461], [-9.885, -6.781, 17.47], [-7.907, -4.272, 17.992], [-2.313, -4.202, 17.766], [-1.392, -1.645, 18.324], [-12.428, -7.947, 18.393], [-6.622, -7.186, 19.083], [-4.573, -3.016, 18.956], [-7.296, -2.25, 19.632], [-9.859, -8.513, 19.706], [-8.89, -5.956, 20.09], [-3.331, -5.934, 20.047], [-9.888, -3.382, 20.434], [-3.072, -1.143, 20.563], [-0.341, -0.378, 21.172], [-6.691, -4.693, 21.172], [-3.958, -3.945, 21.739], [-5.63, -1.696, 21.891], [-7.928, -7.641, 22.262], [-10.866, -7.621, 22.243], [-9.89, -5.064, 22.617], [-8.224, -2.807, 22.699], [-2.463, -2.085, 23.324], [-4.608, -6.378, 23.276], [-7.33, -5.646, 23.956], [-5.624, -3.407, 23.989], [-4.678, -0.856, 24.524], [-7.625, -0.798, 24.386], [-9.901, -6.802, 24.847], [-3.074, -4.525, 24.838]]}, "structure_relaxed_in_r2scan": {"lattice_angstrom": [[-8.495, 0.0, 0.0], [-4.247, -8.496, 0.0], [-4.708, -3.617, 42.708]], "species": ["Zr", "Zr", "Si", "Zr", "Si", "Zr", "Si", "Zr", "Zr", "Zr", "P", "P", "Zr", "P", "Zr", "P", "As", "In", "In", "In", "In", "As", "As", "As", "As", "In", "In", "In", "In", "P", "P", "P", "P", "In", "In", "In", "In", "As", "As", "As", "As", "In", "In", "In", "In", "P", "P", "P", "P", "In", "In", "In", "In", "As", "As", "As", "As", "In", "In", "In", "In", "P", "P", "P", "P", "In", "In", "In", "In", "As", "As", "As", "As", "In", "In", "In", "In", "P", "P", "P", "P", "In", "In", "In", "In", "Zr", "Zr", "As", "As", "As", "As", "Zr", "Zr", "Zr", "Si", "Zr", "Si", "Zr", "Si", "Zr", "Zr", "Si", "Zr", "Zr", "Si", "Zr", "Si", "Zr", "Zr", "Si", "Zr", "Si", "Zr", "Zr", "Si", "Zr", "Zr", "Si", "Zr", "Zr", "Si", "Zr", "Si", "Zr", "Zr", "Si", "Zr", "Si", "Zr", "Zr", "Si"], "cartesian_positions_angstrom": [[-10.398, -4.444, -17.302], [-4.131, -0.131, -17.236], [-7.793, -3.653, -16.698], [-0.97, -1.452, -16.508], [-6.091, -7.286, -16.284], [-11.673, -7.472, -15.989], [-3.415, -2.522, -15.936], [-4.99, -4.873, -15.408], [-8.342, -6.049, -15.281], [-6.289, -1.952, -15.024], [-10.857, -5.373, -14.852], [-9.406, -8.233, -14.745], [-9.546, -3.245, -14.28], [-8.491, -0.804, -14.097], [-2.641, -0.428, -14.127], [-7.159, -4.188, -14.013], [-3.958, -2.724, -13.51], [-4.315, -7.699, -12.043], [-4.174, -4.887, -11.939], [-8.701, -7.688, -11.971], [-8.281, -4.928, -11.754], [-2.22, -0.026, -10.668], [-10.744, -8.47, -10.555], [-10.529, -4.234, -10.523], [-6.206, -4.259, -10.351], [-10.614, -6.37, -8.944], [-6.37, -6.443, -8.939], [-6.373, -2.078, -8.943], [-2.12, -2.097, -9.001], [-8.495, -6.372, -7.501], [-4.247, -6.372, -7.501], [-4.247, -2.124, -7.501], [-8.495, -2.124, -7.501], [-8.495, -4.248, -6.048], [-4.247, -4.248, -6.048], [-4.247, 0.0, -6.048], [0.0, 0.0, -6.048], [-10.618, -4.248, -4.501], [-6.371, -4.248, -4.501], [-6.371, 0.0, -4.501], [-2.124, 0.0, -4.501], [-10.618, -6.372, -2.952], [-6.371, -6.372, -2.952], [-6.371, -2.124, -2.952], [-2.124, -2.124, -2.952], [-8.495, -6.372, -1.5], [-4.247, -6.372, -1.5], [-4.247, -2.124, -1.5], [-8.495, -2.124, -1.5], [-8.495, -4.248, -0.047], [-4.247, -4.248, -0.047], [-4.247, 0.0, -0.047], [0.0, 0.0, -0.047], [-10.618, -4.248, 1.5], [-6.371, -4.248, 1.5], [-6.371, 0.0, 1.5], [-2.124, 0.0, 1.5], [-10.618, -6.372, 3.048], [-6.371, -6.372, 3.048], [-6.371, -2.124, 3.048], [-2.124, -2.124, 3.048], [-8.495, -6.372, 4.501], [-4.247, -6.372, 4.501], [-4.247, -2.124, 4.501], [-8.495, -2.124, 4.501], [-8.495, -4.248, 5.954], [-4.247, -4.248, 5.954], [-4.247, 0.0, 5.954], [0.0, 0.0, 5.954], [-10.618, -4.248, 7.501], [-6.371, -4.248, 7.501], [-6.371, 0.0, 7.501], [-2.124, 0.0, 7.501], [-10.826, -6.412, 9.014], [-6.267, -6.344, 8.996], [-6.421, -2.145, 9.115], [-1.972, -2.081, 9.103], [-8.521, -6.388, 10.096], [-4.195, -2.101, 10.42], [-8.408, -2.034, 10.775], [-4.377, -6.403, 10.757], [-9.094, -4.387, 11.555], [-3.439, -4.167, 11.699], [-4.192, 0.11, 11.648], [-10.969, -7.592, 12.699], [-5.308, -6.796, 13.408], [-8.295, -1.506, 13.533], [-7.764, -5.645, 13.48], [-2.309, -0.764, 13.561], [-5.691, -1.713, 14.227], [-4.04, -4.629, 14.314], [-8.654, -7.949, 14.74], [-6.611, -3.951, 15.103], [-9.895, -5.076, 15.114], [-11.544, -7.517, 15.41], [-3.295, -2.459, 15.627], [-8.93, -2.664, 15.957], [-5.565, -8.453, 16.061], [-7.259, -6.332, 16.484], [-6.649, -1.333, 16.884], [-4.538, -5.585, 16.885], [-3.906, -0.52, 17.439], [-9.864, -6.796, 17.511], [-7.918, -4.286, 18.008], [-2.336, -4.195, 17.792], [-1.399, -1.641, 18.339], [-12.433, -7.954, 18.406], [-6.624, -7.201, 19.083], [-4.588, -3.022, 18.955], [-7.294, -2.256, 19.638], [-9.856, -8.528, 19.704], [-8.887, -5.964, 20.126], [-3.326, -5.913, 20.038], [-9.873, -3.379, 20.455], [-3.063, -1.15, 20.573], [-0.36, -0.381, 21.184], [-6.666, -4.702, 21.187], [-3.96, -3.938, 21.747], [-5.637, -1.696, 21.895], [-7.944, -7.667, 22.291], [-10.874, -7.613, 22.225], [-9.9, -5.051, 22.641], [-8.223, -2.81, 22.721], [-2.441, -2.08, 23.332], [-4.627, -6.382, 23.286], [-7.335, -5.642, 23.956], [-5.612, -3.417, 23.995], [-4.651, -0.878, 24.533], [-7.595, -0.789, 24.381], [-9.909, -6.8, 24.853], [-3.086, -4.558, 24.897]]}}], "notes_on_the_results": {"notes": ["in cells 1 and 2 the two interfaces together are rich in the semiconductor's anions, as the search could choose among a face's endings and add atoms; a real contact with fewer to draw on could have another barrier", "at electron barriers under 0.10 eV the Fermi level is inside r²SCAN's own conduction band, whose electrons may hold the barrier up", "in 1 of its 2 cells the two crystals have mixed, so the interface isn't abrupt: the barrier there is that of the mixed layer found, and not of the contact's own crystal and face, and the interface energy includes the heat of that reaction, as far as this thin cell and short search let it go", "the search could add or remove atoms at the chemical potentials given, as if from a reservoir, and the interface energy includes what that gained; had the two crystals been their only source, with pure elements left over or the alloy's proportions shifted, the same cells would give 0.53 J/m², or less if those elements reacted in turn", "along (001) this ordered alloy is a stack of pure planes, and the search tried only three of each face's four endings, so which parent compound's layer meets the contact, and a surplus of up to a plane, may come from that limit or from only a slight preference"]}, "run_times": ["structure search with the learned potential PET-MAD, 2 runs (131 to 154 atoms): 940 to 1,119 s each on 16 vCPUs (AMD EPYC).", "r²SCAN relaxation in our DFT code, 2 runs (131 to 154 atoms): 143 to 227 s each on 16 vCPUs (AMD EPYC).", "r²SCAN single point in our DFT code (154 atoms): 716 s on 60 vCPUs (Intel Xeon).", "r²SCAN single point in our DFT code (131 atoms): 233 s on 16 vCPUs (AMD EPYC)."]}